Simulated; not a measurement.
{"formula": "Yb2Co17", "space_group": "P6_3/mmc", "property": "magnetic ground state among collinear orders", "method": {"name": "r²SCAN", "program": "dft", "known_error": "On metals of V to Ni other than oxides and halides in our tests, it told rightly whether a magnet has a net moment or is an antiferromagnet in 82 of 96, made strong magnets' net moments 14% too large on average, and gave moments to 13 of 22 that have no magnetic order. Its competing phases and elements may have used any of our builds. Put on one zero, their energies agreed within 0.13 meV per atom in nine of ten, but about one magnetic run in fifty ended in another state."}, "notes": ["The moments are spins alone, and a site's is that within a sphere whose radius is about 0.4 of its atom's shortest bond.", "A label such as Yb1 counts that element's sites, in the structure's order.", "The values with spin–orbit coupling rest on a further run, with no atom moved and the spins started along c. All the others leave it out.", "Moments that are too large can reverse the polarisation's sign, as they do in iron.", "r²SCAN binds trivalent Yb too weakly, by about 0.6 eV for each Yb atom beyond its usual error, and divalent YbCl₂ by 0.4, in our tests against measurement. It also puts Yb's filled 4f levels too high, which narrows the gap of a compound of divalent Yb or closes it.", "In our tests r²SCAN made most magnetic metals' net moments too large, a few by over half. A weak moment can be several times too large, and even a large one may not be real."], "caution": "Some of these results are doubtful; see the notes after them.", "values": {"magnetic_order": "ferromagnetic", "kind_of_order_is_decided_in_this_method": false, "net_moment_μB_per_formula_unit": 29.87, "magnetisation_T": 1.47, "site_moments_μB": {"Yb1": 0.23, "Yb2": 0.23, "Co1": 1.94, "Co2": 1.86, "Co3": 1.91, "Co4": 1.92}, "spin_polarisation_at_fermi_level_percent": -73, "with_spin_orbit": {"sizes_of_spin_moments_μB": {"Yb": 0.16, "Co": 1.9}, "net_spin_moment_μB_per_formula_unit": 29.58}, "without_it_on_the_same_k_points": {"sizes_of_spin_moments_μB": {"Yb": 0.22, "Co": 1.9}, "net_spin_moment_μB_per_formula_unit": 29.76}, "list_of_orders": [{"order": "parallel spins", "energy_meV_per_magnetic_atom": 0}, {"order": "spins opposed in none of the Co1–Co1 pairs at 2.29 Å, none of the Co2–Co3 pairs at 2.38 Å, none of the Co2–Co4 pairs at 2.38 Å and all of the Co1–Co2 pairs at 2.53 Å", "energy_meV_per_magnetic_atom": 94}, {"order": "spins opposed in all of the Co1–Co1 pairs at 2.29 Å, none of the Co2–Co3 pairs at 2.38 Å, half of the Co2–Co4 pairs at 2.38 Å and half of the Co1–Co2 pairs at 2.53 Å (0.3 μB on Yb)", "energy_meV_per_magnetic_atom": 185}]}, "measured": ["Measured: saturation magnetisation 0.99 T (Th2Ni17 type, 4.2 K).", "Measured: saturation magnetisation 1.35 T (Th2Ni17 type, 298 K).", "Measured: saturation moment per atom 1.08 μB (Th2Ni17 type, 4.2 K)."], "structure": {"cell": {"a": 8.241, "c": 8.041}, "sites": [["Yb", "2b", 0, 0, 0.25], ["Yb", "2c", "1/3", "2/3", 0.25], ["Co", "4f", "1/3", "2/3", 0.6073], ["Co", "6g", 0.5, 0, 0], ["Co", "12j", 0.3715, 0.0426, 0.25], ["Co", "12k", 0.1665, 0.333, 0.0166]], "relaxed_in": "r²SCAN", "starting_structure": "a calculated one from the Materials Project"}, "ground_state": {"method": "r²SCAN", "program": "dft", "energy_above_hull_meV_per_atom": 0}, "notes_on_the_results": {"notes": ["By their coarse meshes of k-points, the list's energies can be several meV off.", "The polarisation is averaged over about 0.1 eV, and is negative since it favours the minority spin.", "The magnetic order is undecided, since a search that included doubled cells couldn't be completed, and an order in one may lie lower. The values are for the lowest order that was found without doubling the cell.", "This is the lowest state found from 16 collinear starts (one more did not converge). The list's distances and energies, per Co, are from rougher runs with fewer k-points, on the structure relaxed from parallel spins. With the two compared states relaxed and with the full k-points, the best other state lies 93 meV per Co higher. The list leaves out further states, from +233 up."]}}